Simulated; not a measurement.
{"formula": "Mn3CrS6", "space_group": "R-3", "property": "phonon spectrum", "method": {"name": "harmonic phonons by finite displacements in r²SCAN", "program": "The DFT code for the forces and phonopy 4.13 for the interpolation, with our own scripts for the force constants and sums", "known_error": "In our tests on crystals that r²SCAN makes magnetic metals, the highest optical frequency at Γ, without any longitudinal shift, was typically 4% from the measured one and at worst 19% (12 crystals), but it gave a stable ferromagnet (hcp Co) a large imaginary mode in two programs."}, "notes": ["The force constants are from frozen waves at 4 distinct wavevectors, on a superlattice that is at least 12 Å across.", "The electrons are smeared by 0.15 eV, which weakens any anomaly that comes from the Fermi surface.", "The sums over the modes are given whether or not the crystal survives to each temperature, and leave out anharmonicity, thermal expansion, the electrons' part and the spins' part.", "The k-points can move a metal's low modes far: in our tests a denser mesh raised one by half in one metal, and made a large imaginary one real in another.", "An instability that the Fermi surface causes between the calculated wavevectors could be missed, as could a weak one to a uniform strain.", "The Debye temperature is that of a Debye spectrum with the same mean frequency, and can lie far from the usual one, which rests on the sound waves.", "The dispersion's lines are in the reciprocal axes of the conventional cell, and run from Γ up to the wave that doubles the primitive cell. A point with * is interpolated, which is least sure for the lowest branches, and can make a real mode imaginary.", "Wavevectors q are in the reciprocal axes of the conventional cell.", "The remaining notes are on the crystal's structure and ground state.", "Without a U, r²SCAN can turn an insulating sulfide or selenide with moments into a metal, as r²SCAN did GaV₄S₈ in our tests, though most such metals had no gap in HSE06 either.", "r²SCAN can give a metal moments that are too large, or that the real one lacks, and can choose the wrong order."], "caution": "The crystal's structure or ground state is in some doubt; see the notes after the results.", "structure": {"cell": {"a": 6.081, "c": 17.095}, "sites": [["Mn", "3a", 0, 0, 0], ["Mn", "6c", 0, 0, 0.323], ["Cr", "3b", 0, 0, 0.5], ["S", "18f", 0.0031, 0.3176, 0.5873]], "relaxed_in": "r²SCAN", "starting_structure": "a calculated one from the Alexandria database"}, "values": {"has_imaginary_modes": false, "highest_frequency_cm-1": 332, "optical_frequencies_at_gamma_cm-1": [122, 123, 123, 142, 145, 145, 155, 173, 173, 192, 192, 209, 224, 224, 235, 235, 248, 252, 279, 281, 281, 303, 303, 313, 313, 314, 315], "frequencies_at_zone_boundary_cm-1": {"q = (0, 0, 3/2)": [63, 63, 88, 88, 94, 118, 148, 148, 150, 150, 155, 169, 197, 214, 214, 223, 223, 231, 249, 252, 252, 259, 272, 272, 301, 301, 304, 304, 310, 332], "q = (0, 1/2, 1)": [66, 85, 101, 111, 120, 121, 126, 127, 140, 163, 169, 173, 179, 190, 203, 221, 232, 238, 243, 253, 265, 268, 275, 287, 293, 298, 299, 309, 318, 326], "q = (1/2, 0, 1/2)": [72, 90, 94, 99, 113, 122, 136, 138, 150, 153, 169, 169, 188, 199, 201, 209, 218, 227, 250, 258, 263, 269, 283, 290, 297, 297, 300, 308, 309, 328]}, "dispersion_cm-1": {"(ζ, 0, 0)": {"ζ = 0": [0, 0, 0, 122, 123, 123, 142, 145, 145, 155, 173, 173, 192, 192, 209, 224, 224, 235, 235, 248, 252, 279, 281, 281, 303, 303, 313, 313, 314, 315], "ζ = 3/4*": [61, 74, 94, 103, 112, 114, 132, 144, 152, 161, 161, 172, 185, 192, 202, 216, 224, 240, 248, 251, 258, 270, 276, 285, 296, 300, 303, 306, 312, 329], "ζ = 3/2": [66, 85, 101, 111, 120, 121, 126, 127, 140, 163, 169, 173, 179, 190, 203, 221, 232, 238, 243, 253, 265, 268, 275, 287, 293, 298, 299, 309, 318, 326]}, "(ζ, ζ, 0)": {"ζ = 0": [0, 0, 0, 122, 123, 123, 142, 145, 145, 155, 173, 173, 192, 192, 209, 224, 224, 235, 235, 248, 252, 279, 281, 281, 303, 303, 313, 313, 314, 315], "ζ = 1/3*": [77, 90, 91, 100, 108, 118, 125, 134, 150, 155, 168, 176, 197, 200, 206, 216, 225, 229, 244, 256, 264, 270, 277, 282, 288, 295, 303, 311, 318, 327], "ζ = 1/2": [66, 85, 101, 111, 120, 121, 126, 127, 140, 163, 169, 173, 179, 190, 203, 221, 232, 238, 243, 253, 265, 268, 275, 287, 293, 298, 299, 309, 318, 326]}, "(0, 0, ζ)": {"ζ = 0": [0, 0, 0, 122, 123, 123, 142, 145, 145, 155, 173, 173, 192, 192, 209, 224, 224, 235, 235, 248, 252, 279, 281, 281, 303, 303, 313, 313, 314, 315], "ζ = 3/4*": [35, 35, 66, 110, 110, 118, 143, 143, 149, 157, 162, 162, 206, 206, 212, 221, 221, 234, 245, 245, 253, 272, 277, 277, 302, 302, 302, 309, 309, 330], "ζ = 3/2": [63, 63, 88, 88, 94, 118, 148, 148, 150, 150, 155, 169, 197, 214, 214, 223, 223, 231, 249, 252, 252, 259, 272, 272, 301, 301, 304, 304, 310, 332]}}, "density_of_states": {"bin_width_cm-1": 20, "percent_of_modes": [0, 0, 1, 4, 5, 8, 7, 8, 8, 6, 6, 7, 7, 9, 10, 11, 4]}, "mean_frequency_cm-1": 206, "mean_frequency_by_element_cm-1": {"Mn": 186, "Cr": 190, "S": 219}, "debye_temperature_of_the_mean_frequency_K": 395, "widest_gap_cm-1": 0, "zero_point_energy_meV_per_atom": 38.3, "vibrational_free_energy_meV_per_atom": {"50 K": 38, "100 K": 36, "200 K": 21, "298 K": -4, "600 K": -122, "1000 K": -337}, "vibrational_entropy_J_per_K_mol_atoms": {"50 K": 2.0, "100 K": 7.9, "200 K": 19.8, "298 K": 28.5, "600 K": 45.1, "1000 K": 57.7}, "isochoric_heat_capacity_J_per_K_mol_atoms": {"50 K": 4.7, "100 K": 13.0, "200 K": 20.5, "298 K": 22.8, "600 K": 24.4, "1000 K": 24.7}, "isochoric_specific_heat_at_298_K_J_per_g_K": 0.556, "mean_on_site_force_constant_N_per_m": {"Mn": 132, "Cr": 128, "S": 101}, "rms_displacement_along_one_axis_at_298_K_Å": {"Mn": 0.092, "Cr": 0.094, "S": 0.101}, "rms_displacement_along_one_axis_at_0_K_Å": {"Mn": 0.046, "Cr": 0.046, "S": 0.054}, "rms_displacement_by_axis_at_298_K_Å": {"Mn": {"c": 0.1, "perpendicular to c": 0.088}, "Cr": {"c": 0.083, "perpendicular to c": 0.098}, "S": {"c": 0.105, "perpendicular to c": 0.098}}}, "ground_state": {"method": "r²SCAN", "program": "dft", "energy_above_hull_meV_per_atom": 72, "magnetic_order": "ferromagnetic"}, "notes_on_the_results": {"notes": ["The zone's boundary is listed only where a wave doubles the cell. The softest mode there has 52% of its kinetic energy on Mn and 48% on S, and moves the atoms mostly perpendicular to c. Mn moves furthest.", "The spectrum has no gap wider than 6 cm⁻¹.", "The forces are those of its calculated ferromagnetic order at 0 K.", "The remaining notes are on the crystal's structure and ground state.", "The Mn ions lie on a symmetry axis and, by a rough count from the net moment, may have their d level partly filled, and no run started from a Jahn–Teller distortion that alternates from ion to ion. So r²SCAN could have missed a gap that needs such a distortion, or an order of the orbitals or charges."]}, "run_times": {"this_property": ["r²SCAN single point, 51 runs (spin-polarised): from 15 s (10 atoms, 8×8×8 k-mesh) to 2.1 min (20 atoms, 256 k-points) on 16 vCPUs (AMD EPYC), summing to 72 min.", "phonopy, phonon spectrum and thermal properties from given force constants (10 atoms): 2 s on 4 vCPUs (AMD EPYC).", "phonopy, phonon density of states from given force constants (10 atoms): 2 s on 4 vCPUs (AMD EPYC).", "phonopy, phonon dispersion from given force constants (10 atoms): 2 s on 4 vCPUs (AMD EPYC).", "Together these used 19 vCPU-hours."]}}